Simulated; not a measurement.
{"formula": "CaPt4Au8", "space_group": "I4/mmm", "property": "plasma frequency and Fermi velocity", "method": {"name": "r²SCAN", "program": "The DFT code and BoltzTraP2 26.3.1", "known_error": "In our tests on 28 metals, its plasma frequencies missed the measured ones by 13% in the median and were mostly too high, most of all in the magnets Fe and FeSn, at 1.7 and 2.6 times the measured."}, "notes": ["BoltzTraP2 interpolated the bands from 236 irreducible k-points. The sums over the Fermi surface are at 300 K, without spin–orbit coupling. The plasma frequency is Drude's, unscreened. All electrons are taken to have one mean free path λ, which isn't calculated. Correlations that make electrons heavier are left out."], "values": {"plasma_frequency_eV": 4.78, "rms_fermi_velocity_1e5_m_per_s": 5.96, "resistivity_times_mean_free_path_1e-16_ohm_m2": 14.0, "lowest_plasma_frequency_eV": 4.65, "highest_plasma_frequency_eV": 4.85, "resistivity_times_mean_free_path_along_best_axis_1e-16_ohm_m2": 13.5, "resistivity_times_mean_free_path_along_worst_axis_1e-16_ohm_m2": 14.2}, "structure": {"cell": {"a": 9.274, "c": 5.563}, "sites": [["Ca", "2a", 0, 0, 0], ["Pt", "8f", 0.25, 0.25, 0.25], ["Au", "8i", 0.3303, 0, 0], ["Au", "8j", 0.2786, 0.5, 0]], "relaxed_in": "r²SCAN", "starting_structure": "a calculated one from the Alexandria database"}, "ground_state": {"method": "r²SCAN", "program": "dft", "energy_above_hull_meV_per_atom": 45, "magnetic_order": "none"}, "notes_on_the_results": {"notes": ["The plasma frequency is 4.85 eV in the ab plane and 4.65 along c, with a root mean square of 4.78. On their own k-mesh, these sums have 0.45 states per eV and atom at the Fermi level.", "The resistivity times λ is 14.2 × 10⁻¹⁶ Ω m² in the ab plane and 13.5 along c, with a harmonic mean of 14.0."]}, "run_times": {"this_property": ["r²SCAN single point with band energies (13 atoms, 180 k-points, bands at 42 k-points): 35 s on 4 vCPUs (Intel Xeon).", "r²SCAN single point with band energies, 4 runs (13 atoms, 180 k-points): from 13 s (bands at 94 k-points) to 52 s (bands at 320 k-points) on 16 vCPUs (Intel Xeon), summing to 2.3 min.", "BoltzTraP2, band interpolation and Boltzmann transport, 3 runs (13 atoms, 8 bands): from 7 s (42 irreducible k-points) to 7 s (236 irreducible k-points) on 4 vCPUs (AMD EPYC), summing to 21 s.", "Together these used 41 vCPU-minutes."]}}